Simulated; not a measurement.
{"formula": "CsAuI2Br", "space_group": "I4/mmm", "property": "relaxed structure and formation energy", "method": {"name": "r²SCAN+rVV10", "program": "our DFT code"}, "notes": ["A learned potential took the relaxation's first steps, and DFT finished it. No distortion of lower symmetry was looked for, except any that an order of spins or orbitals brings, so the crystal may be unstable against one.", "The values with spin–orbit coupling rest on a further run, with no atom moved. All the others leave it out. In our tests on six compounds, our DFT code and VASP differed by 0.01 eV per atom on average in the coupling's effect on the formation energy.", "The hull is built from a list of measured and predicted phases of these elements, in the same method. Most of those were relaxed by a learned potential and then loosely by DFT, which in a few left the potential's cell as it was.", "In our tests the cohesive energies of 22 transition metals missed by 0.4 eV per atom on average, and a compound carries its elements' errors in proportion.", "A label such as Au1 counts that element's sites, in the structure's order.", "The formation energy is relative to bcc Cs, fcc Au, solid I₂ and solid Br₂.", "Our list of phases has no other structure of this formula, so none was compared."], "caution": "Some of these results are doubtful; see the notes after them.", "values": {"formation_energy_eV_per_atom": -0.89, "energy_above_hull_meV_per_atom": 0, "cohesive_energy_eV_per_atom": 2.69, "band_gap_eV": 0.52, "gap_is_direct": false, "least_direct_gap_eV": 0.55, "density_g_per_cm3": 5.79, "volume_Å3_per_atom": 38.06, "magnetic_order": "none", "formation_energy_with_spin_orbit_eV_per_atom": -0.877, "band_gap_with_spin_orbit_eV": 0.46, "least_direct_gap_with_spin_orbit_eV": 0.48, "dimensions_of_bonding": 3, "is_polar": false, "nearest_neighbours_Å": {"Au–Br": 2.46, "Au–I": 2.68, "Cs–I": 4.07}, "neighbours": {"Cs": "8 I at 4.07 Å and 4 Br at 4.10 Å [CsI₈Br₄ cuboctahedron]", "Au1": "4 I at 2.68 Å and 2 Br at 3.27 Å [AuI₄ square]", "Au2": "2 Br at 2.46 Å (180° apart) and 4 I at 3.09 Å", "I": "2 Au at 2.68 and 3.09 Å (180° apart) and 4 Cs at 4.07 Å", "Br": "2 Au at 2.46 and 3.27 Å (180° apart) and 4 Cs at 4.10 Å"}, "lowest_mixture_of_other_formulas": [{"formula": "CsAuI3", "space_group": "I4/mmm", "share_of_atoms": 0.667, "formation_energy_eV_per_atom": -0.82, "structure_is_from": "the Materials Project"}, {"formula": "CsAuBr3", "space_group": "I4/mmm", "share_of_atoms": 0.333, "formation_energy_eV_per_atom": -1.028, "structure_is_from": "the Materials Project"}], "energy_above_that_mixture_meV_per_atom": -1}, "structure": {"cell": {"a": 8.154, "c": 11.45}, "sites": [["Cs", "4d", 0, 0.5, 0.25], ["Au", "2a", 0, 0, 0], ["Au", "2b", 0, 0, 0.5], ["I", "8h", 0.2324, 0.2324, 0], ["Br", "4e", 0, 0, 0.2854]], "relaxed_in": "r²SCAN+rVV10", "before_relaxation": {"source": "a calculated one, made by putting other elements into a structure from the Materials Project or the Crystallography Open Database and relaxing it with the learned potential PET-OMat", "space_group": "I4/mmm", "cell": {"a": 8.439, "c": 12.097}, "sites": [["Cs", "4d", 0, 0.5, 0.25], ["Au", "2a", 0, 0, 0], ["Au", "2b", 0, 0, 0.5], ["I", "8h", 0.2252, 0.2252, 0], ["Br", "4e", 0, 0, 0.2976]]}}, "notes_on_the_results": {"notes": ["With a gap as narrow as this crystal's, r²SCAN+rVV10 can put the wrong valley lowest, as it does in Ge.", "Through its 4 I and 2 Br, each Au shares corners with 6 Au (Au–Br/I–Au 180°). That count leaves out Cs.", "The relaxed crystal is itself among the listed phases, one from OQMD.", "No moments survive from a start with parallel spins.", "The band gap is indirect, from a point near k = (0.42, 0, 0.02) to a point near k = (0.49, 0, 0.08). At their nearest, the two edges' k-points lie 0.07 Å⁻¹ apart. The least direct gap lies at a point near k = (0.47, 0, 0.04). Here k is in the reciprocal axes of the conventional cell.", "Spin–orbit coupling changes the gap by at most a third, and on average narrows the direct gaps by under a third of the least one, so the bands are taken not to be inverted by it.", "In our tests on compounds of Rh, Ir, Pd, Pt or Au with oxygen or a halogen, so narrow a gap in r²SCAN+rVV10 was typically 45 to 65% narrower than HSE06's, which may itself be too wide."], "on_the_method": {"known_error": "On compounds with a large volume per atom in our tests, it missed measured formation enthalpies by 0.06 eV per atom and volumes by 1.7% on average. Its competing phases and elements may have used any of our builds. Put on one zero, their energies agreed within 0.13 meV per atom in nine of ten, but about one magnetic run in fifty ended in another state."}}, "run_times": {"relaxation_and_ground_state": ["The learned potential PET-MAD, first guess at the structure, which DFT may not use (10 atoms): 19 s on 4 vCPUs (AMD EPYC).", "Our DFT code, r²SCAN+rVV10 single point, 3 runs (10 atoms): from 5 s (3×3×3 k-mesh) to 30 s (128 k-points) on 4 vCPUs, summing to 43 s.", "Our DFT code, r²SCAN+rVV10 relaxation (10 atoms, 3×3×3 k-mesh, 7 steps): 41 s on 4 vCPUs (Intel Xeon).", "Our DFT code, r²SCAN+rVV10 relaxation, 2 runs (10 atoms): 7 s (75 k-points, 5 steps) and 11 s (5×5×5 k-mesh, 2 steps) on 16 vCPUs.", "Our DFT code, r²SCAN+rVV10 single point with band energies, 3 runs (10 atoms, 75 k-points): from 6 s (bands at 44 k-points) to 10 s (bands at 33 k-points) on 16 vCPUs, summing to 25 s.", "Our DFT code, r²SCAN+rVV10 single point with band energies (10 atoms, 75 k-points, bands at 22 k-points): 36 s on 4 vCPUs (Intel Xeon).", "Our DFT code, r²SCAN+rVV10+SOC single point with band energies, 2 runs (10 atoms, 3×3×3 k-mesh): 14 s (bands at 10 k-points) and 27 s (with a search for the band edges over many further k-points) on 16 vCPUs (Intel Xeon).", "Together these used 32 vCPU-minutes."]}}